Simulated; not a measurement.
{"formula": "BaCaHgP2", "space_group": "Cmc2_1", "property": "effective masses", "method": {"name": "r²SCAN+rVV10 without spin–orbit coupling or phonons, as the bare bands' conductivity masses, averaged over each edge's carriers at 300 K", "program": "The DFT code and BoltzTraP2 26.3.1", "known_error": "In our tests against HSE06 with spin–orbit coupling, r²SCAN's mean masses were 8% off for the electrons of 12 semiconductors and 13% off for the holes of nine, which were mostly too light."}, "notes": ["A carrier's mass is the harmonic mean over directions.", "The distance to the next band is the least at one k-point, among the states within 0.1 eV of the edge.", "The remaining notes are on the crystal's structure and ground state.", "Without spin–orbit coupling, a narrow gap in r²SCAN+rVV10 of a compound of Sb, Te, Hg or Tl can be too wide as well as too narrow."], "values": {"electron_mass_mₑ": 0.25, "electron_masses_by_direction_mₑ": {"along c": 0.24, "along b": 0.25, "along a": 0.27}, "electron_density_of_states_mass_mₑ": 0.23, "effective_density_of_conduction_states_at_300_K_per_cm3": 2.8e+18, "conduction_bottom_at": "Γ", "distance_to_the_next_conduction_band_eV": 0.31, "hole_mass_mₑ": 0.34, "hole_masses_by_direction_mₑ": {"along a": 0.17, "along b": 0.51, "along c": 1.0}, "hole_density_of_states_mass_mₑ": 0.42, "effective_density_of_valence_states_at_300_K_per_cm3": 6.7e+18, "valence_top_at": "Γ", "distance_to_the_next_valence_band_eV": 0.11}, "structure": {"cell": {"a": 4.313, "b": 17.364, "c": 6.956}, "sites": [["Ba", "4a", 0, 0.1981, 0], ["Ca", "4a", 0, 0.0262, 0.3139], ["Hg", "4a", 0, 0.4031, 0.1472], ["P", "4a", 0, 0.1668, 0.5315], ["P", "4a", 0, 0.4446, 0.5251]], "relaxed_in": "r²SCAN+rVV10", "starting_structure": "a calculated one from the Open Quantum Materials Database"}, "ground_state": {"method": "r²SCAN+rVV10", "program": "dft", "energy_above_hull_meV_per_atom": 0, "magnetic_order": "none"}, "run_times": {"this_property": ["r²SCAN+rVV10 single point with band energies, 6 runs (10 atoms, 120 k-points): from 11 s (bands at 320 k-points) to 28 s (bands at 124 k-points) on 16 vCPUs, summing to 1.8 min.", "BoltzTraP2, band interpolation and Boltzmann transport (10 atoms, 5 bands, 449 irreducible k-points): 17 s on 4 vCPUs (AMD EPYC).", "Together these used 30 vCPU-minutes."]}}